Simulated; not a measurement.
{"formula": "Mg5SeS4", "space_group": "I4/mmm", "property": "point defect", "of": {"defect": "N on S's site", "site": ["S", "4e", 0, 0, 0.2989]}, "method": {"name": "HSE06 supercell at one k-point, with the atoms held where r²SCAN left them after a search in PBEsol, and corrected for its size", "program": "VASP 6.6.1, with our DFT code for the band gap and the permittivities, and pydefect 0.10.1 for the correction", "known_error": "Only two deep acceptors' levels were checked, which were 0.06 and 0.13 eV deeper than measured; it binds localised holes less deeply than our study in r²SCAN, by up to 2 eV in the widest gaps."}, "notes": ["Charges from +1 to −1 were calculated, in a supercell of 90 atoms whose images lie 11.2 Å apart. There, at one mean-value k-point, away from Γ, VASP relaxed eleven defect structures with PBEsol, and then, with r²SCAN, the best at each charge that the defect held. A relaxation stops, often at its first step in the second functional, once it is predicted to gain under 4 meV more in the first or 8 meV in the second, and that gain is counted. One that runs out of steps may have up to 50 meV left. The size correction (after Kumagai and Oba) uses a static permittivity of 15.5 to 15.9 by axis. Of two sites it is on the one that is lowest at a charge of −1, by 0.00 eV in PBEsol. Its other charges were started only there, and on another site its levels may differ.", "Only the nearest neighbours are listed, so longer bonds may be left out.", "The remaining notes are on the crystal's structure and ground state.", "The gap in r²SCAN is typically 20 to 30% too narrow, by our tests."], "caution": "Some of these results are doubtful; see the notes after them.", "structure": {"cell": {"a": 3.722, "c": 26.274}, "sites": [["Mg", "2a", 0, 0, 0], ["Mg", "4e", 0, 0, 0.2003], ["Mg", "4e", 0, 0, 0.3964], ["Se", "2b", 0, 0, 0.5], ["S", "4e", 0, 0, 0.1018], ["S", "4e", 0, 0, 0.2989]], "relaxed_in": "r²SCAN", "starting_structure": "a calculated one from the Alexandria database"}, "values": {"host_band_gap_eV": 3.51, "stable_charges": [1, -1], "further_charges_may_be_stable": true, "transition_levels": [{"charges": "+1/-1", "above_valence_band_eV": 0.44, "below_conduction_band_eV": 3.07}]}, "ground_state": {"method": "r²SCAN", "program": "our DFT code", "energy_above_hull_meV_per_atom": 13, "magnetic_order": "none"}, "notes_on_the_results": {"notes": ["VASP then ran HSE06 on three of the defect's structures and on the perfect cell, with the atoms held. Those are the states that were stable in r²SCAN or might become so, and the hybrid hasn't tested any other charge. The valence-band top is the perfect cell's highest level, moved by r²SCAN's step from its k-point to the true top, and the gap of 3.5 eV is HSE06's by our DFT code.", "As the Fermi level rises through the gap, the defect's charge goes from +1 to −1. (+1/−1) lies 0.44 eV above the valence-band top and 3.07 eV below the conduction-band bottom. It takes more than one electron at once, but there the charge 0 lies 0.00 eV higher, so near that a negative U isn't shown.", "Counting from the valence-band top, the study from r²SCAN's energies, in the same gap, has (+1/0) unsettled at 0.13 eV; (0/−1) at 0.69 eV. That study's energy at a charge of 0 isn't plain r²SCAN's, whose self-interaction tends to spread a carrier. The trapped hole's energy is taken from its orbital, as calculated in the same structure without that carrier.", "At a charge of −1, it has 6 Mg at 2.20 to 2.27 Å, where S had 6 Mg at 2.56 to 2.63 Å. At a charge of +1, it has 1 S at 1.89 Å and 4 Mg at 2.15 to 2.31 Å, where S had 6 Mg at 2.56 to 2.63 Å (of which 2 Mg are now 3.72 to 3.84 Å away), and lies 1.1 Å off the site.", "With self-interaction taken out, the study in r²SCAN traps a hole 0.69 eV from the valence-band top, at a charge of 0. Methods can differ by half an eV or more on such a carrier, even on one structure.", "HSE06 often makes so wide a gap too narrow, by a few tenths of an eV or, in the widest, by over 2 eV, so levels may lie further from one edge or both than is given, and one just inside the true gap may be missed."]}, "run_times": {"this_property": ["Our DFT code, r²SCAN single point (10 atoms, 49 k-points): 6 s on 4 vCPUs (AMD EPYC).", "Our DFT code, HSE06 single point with band energies (10 atoms, 25 k-points, bands at 4 k-points): 22 s on 16 vCPUs (AMD EPYC).", "Our DFT code, r²SCAN single point with band energies (10 atoms, 144 k-points, bands at 4 k-points): 6 s on 4 vCPUs (AMD EPYC).", "Our DFT code, r²SCAN DFPT Γ-point phonons, permittivity and Born charges with their ground state (10 atoms, 49 k-points, further k-points of its own for the field's response): 23 s on 16 vCPUs (Intel Xeon).", "pydefect, finite-size charge corrections, 21 runs: 2 to 6 s each on 4 vCPUs (AMD EPYC), summing to 66 s.", "Its runs, timed or not, include those on the perfect crystal, and the semilocal search for the defect's structures."]}}